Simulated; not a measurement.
{"formula": "TlLaGeSe4", "space_group": "Pbca", "property": "point defect", "of": {"defect": "V on Ge's site"}, "method": {"name": "HSE06 supercell at one k-point, with the atoms held where r²SCAN+rVV10 left them after a search in PBEsol, and corrected for its size", "program": "VASP 6.6.1, with our DFT code for the band gap and the permittivities, and pydefect 0.10.1 for the correction", "known_error": "Twelve levels of V to Ni in five semiconductors, none an oxide or halide, lay 0.2 eV too near the valence band on average and up to 0.75."}, "notes": ["Charges from +1 to −1 were calculated, in a supercell of 112 atoms whose images lie 13.6 Å apart. There, at one mean-value k-point, away from Γ, VASP relaxed 15 defect structures with PBEsol, and then, with r²SCAN+rVV10, the best at each charge that the defect held. A relaxation stops, often at its first step in the second functional, once it is predicted to gain under 4 meV more in the first or 8 meV in the second, and that gain is counted. One that runs out of steps may have up to 50 meV left. The size correction (after Kumagai and Oba) uses a static permittivity taken as 14.4 to 19.1 by axis. In our DFT code's perturbation theory with r²SCAN a polar vibration is too near zero in frequency to fix the permittivity, and that vibration is taken as real and very soft.", "Where V has a partly filled d or f shell, its levels are less sure, since its structures and spins come from semilocal functionals, and a hybrid too can misplace such a shell.", "Only the nearest neighbours are listed, so longer bonds may be left out.", "The remaining notes are on the crystal's structure and ground state.", "The gap in r²SCAN+rVV10 is typically 20 to 30% too narrow, by our tests.", "With spin–orbit coupling a gap in r²SCAN+rVV10 is usually too narrow, so it needn't be nearer the real one than the gap without."], "caution": "The crystal's structure or ground state is in some doubt; see the notes after the results.", "values": {"host_band_gap_eV": 1.99, "stable_charges": [1, 0, -1], "transition_levels": [{"charges": "+1/0", "above_valence_band_eV": 0.56, "below_conduction_band_eV": 1.43}, {"charges": "0/-1", "above_valence_band_eV": 0.96, "below_conduction_band_eV": 1.03}]}, "structure": {"cell": {"a": 7.132, "b": 19.116, "c": 11.54}, "sites": [["Tl", "8c", 0.1695, 0.1969, 0.2476], ["La", "8c", 0.2277, 0.0664, 0.8935], ["Ge", "8c", 0.2158, 0.1134, 0.5564], ["Se", "8c", 0.0331, 0.685, 0.0015], ["Se", "8c", 0.0726, 0.5844, 0.4069], ["Se", "8c", 0.0932, 0.6605, 0.7031], ["Se", "8c", 0.1232, 0.0047, 0.6411]], "relaxed_in": "r²SCAN+rVV10", "starting_structure": "a measured one from the Crystallography Open Database"}, "ground_state": {"method": "r²SCAN+rVV10", "program": "our DFT code", "energy_above_hull_meV_per_atom": 0, "magnetic_order": "none"}, "notes_on_the_results": {"notes": ["VASP then ran HSE06 on three of the defect's structures and on the perfect cell, with the atoms held. Those are the states that were stable in r²SCAN or might become so, with any other spin that lay lowest in PBEsol but that neither of the two could hold, and the hybrid hasn't tested any other charge. The valence-band top is the perfect cell's highest level, moved by r²SCAN's step from its k-point to the true top, and the gap of 2.0 eV is HSE06's by our DFT code. These values leave out spin–orbit coupling, which narrows the ground state's gap by 0.13 eV.", "As the Fermi level rises through the gap, the defect's charge goes from +1 to 0, then −1. (+1/0) lies 0.56 eV above the valence-band top and 1.43 eV below the conduction-band bottom. (0/−1) lies 0.96 eV above the valence-band top and 1.03 eV below the conduction-band bottom.", "Counting from the valence-band top, the study from r²SCAN+rVV10's energies, in the same gap, has (+1/0) at 0.88 eV; (0/−1) at 1.17 eV.", "At a charge of +1, it has 4 Se at 2.26 to 2.30 Å, where Ge had 4 Se at 2.34 to 2.39 Å. At a charge of 0, with one unpaired electron and 86% of the atoms' spin on one V, it has 4 Se at 2.31 to 2.36 Å, where Ge had 4 Se at 2.34 to 2.39 Å. At a charge of −1, with two unpaired electrons and 94% of the atoms' spin on one V, it has 4 Se at 2.39 to 2.44 Å, where Ge had 4 Se at 2.34 to 2.39 Å.", "The remaining notes are on the crystal's structure and ground state.", "The ground state's band edges weren't searched for again with spin–orbit coupling, so its gap with that may be too wide."]}, "run_times": {"this_property": ["Our DFT code, r²SCAN single point (56 atoms, 6 k-points): 1.7 min on 4 vCPUs (Intel Xeon).", "Our DFT code, r²SCAN single point (56 atoms, 30 k-points): 59 s on 16 vCPUs (Intel Xeon).", "Our DFT code, r²SCAN single point with band energies, 5 runs (56 atoms): from 33 s (6 k-points, bands at 23 k-points) to 1.8 min (6 k-points, bands at 42 k-points) on 16 vCPUs, summing to 4.8 min.", "Our DFT code, HSE06 single point with band energies (56 atoms, 4 k-points, bands at 3 k-points): 17 min on 32 vCPUs (Intel Xeon).", "Our DFT code, r²SCAN DFPT Γ-point phonons, permittivity and Born charges with their ground state (56 atoms, 12 k-points, further k-points of its own for the field's response): 16 min on 16 vCPUs (Intel Xeon).", "pydefect, finite-size charge corrections, 15 runs: 2 to 4 s each on 4 vCPUs, summing to 36 s.", "Its runs, timed or not, include those on the perfect crystal, and the semilocal search for the defect's structures."]}}